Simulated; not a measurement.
{"formula": "VMnIrGa", "space_group": "I-4m2", "property": "optical response and colour of a metal", "method": {"name": "r²SCAN", "program": "dft", "known_error": "In our tests on 21 metals, its reflectance near 633 nm missed the measured one by 4 percentage points in the median, but by 19 to 28 in copper, TiN and AuAl₂, and in an earlier test by 38 in VN."}, "notes": ["The spectrum is that of independent particles, without local fields or spin–orbit coupling. The free electrons' damping isn't calculated, but taken as 0.1 eV. The transitions between bands are smeared by 0.1 eV, and their lifetimes, which would smooth peaks and dips, are left out.", "A reflectance is a flat surface's at normal incidence, and the colour is that of its mirror reflection in daylight. They and ε are means over polarisations. The film is free-standing and has that mean ε, and the sunlight is AM1.5G. The sphere is far smaller than the wavelength, and a value for a range is a mean over photon energy. The dip is the lowest clear local minimum from 390 to 750 nm, and its place is only rough.", "These are the figures of the magnetic order that is given, and can change much with that order. The plasma energy and colour can be far off if the moments are false.", "The lowest plasmon is taken as the first energy at which ε₁ rises through zero with an ε₂ under 2, or under 5 if that zero is sharp. The strongest peak of energy loss can lie far higher. Over 8 eV ε₁ often grazes zero, so the plasmon can be many eV wide, and another zero could have counted. Its energy hasn't been tested against measurement.", "The remaining notes are on the crystal's structure and ground state.", "r²SCAN can give a metal moments that are too large, or that the real one lacks, and can choose the wrong order."], "structure": {"cell": {"a": 3.843, "c": 7.437}, "sites": [["V", "2a", 0, 0, 0], ["Mn", "2c", 0, 0.5, 0.25], ["Ir", "2d", 0, 0.5, 0.75], ["Ga", "2b", 0, 0, 0.5]], "relaxed_in": "r²SCAN", "starting_structure": "a calculated one from the Open Quantum Materials Database"}, "values": {"unscreened_plasma_energy_of_free_electrons_eV": 3.73, "least_unscreened_plasma_energy_over_polarisations_eV": 3.33, "polarisation_of_plasmon_and_onset": "along c", "lowest_plasmon_eV": 18.99, "interband_onset_eV": null, "reflectance_percent": {"450 nm": 56, "550 nm": 56, "633 nm": 52, "650 nm": 53}, "permittivity_at_633_nm": {"ε1": 5.9, "ε2": 23}, "dip_in_reflectance": {"wavelength_nm": 620, "reflectance_percent": 52}, "interband_ε2": {"0.5 eV": 48, "0.75 eV": 51, "1 eV": 38, "1.25 eV": 34, "1.5 eV": 28, "2 eV": 22, "3 eV": 19, "5 eV": 9.4}, "colour_CIELAB": {"L*": 79, "a*": -3, "b*": -1, "C*": 3}, "sunlight_absorbed_by_an_opaque_piece_percent": 42, "daylight_through_a_10_nm_film_percent": 18, "width_of_hyperbolic_range_eV": 0.0, "absorption_of_a_small_sphere_in_water_um2_per_um3": {"400 to 700 nm": 11, "700 to 1350 nm": 4.3}, "mean_interband_ε2_from_800_to_2500_nm": 39}, "ground_state": {"method": "r²SCAN", "program": "dft", "energy_above_hull_meV_per_atom": 40, "magnetic_order": "ferrimagnetic"}, "notes_on_the_results": {"notes": ["The free electrons' plasma energy is 3.73 eV (3.3 across c and 4.4 along c). The plasmon is given for light polarised along c, where the crystal conducts best. That polarisation's ε₁ first rises through zero at 1.93 eV, but with an ε₂ of 26 that is too damped to count as a plasmon. The lowest zero that is sharp, or has little loss, is the plasmon at 18.99 eV.", "For light polarised along c, the ε₂ of the transitions between bands is already over 1 at 0.3 eV, the lowest energy that is looked at, so no onset is given. A clear window, in which it stays under 1 just above the plasmon, is looked for only where the plasmon lies under 5 eV.", "At 633 nm, depending on the polarisation, it reflects 50% across c and 58% along c, a contrast of 8 points.", "The absorption of a small sphere of it in water has no strong, clear peak between 0.5 and 5 eV, but rises to 58 μm² per μm³ by 5 eV. The sphere's plasmon needs ε₁ near −3.5 and a small ε₂.", "From 0.47 eV to 1.93 eV, ε₁ is negative for one polarisation and positive for another, and that is the widest of several such stretches. But to count as hyperbolic it has to be larger in size than ε₂ in both, and no such range is 0.05 eV wide. Within that stretch it comes nearest at 0.59 eV, where ε is 13 + 50i across c and −18 + 64i along c.", "The remaining notes are on the crystal's structure and ground state.", "The crystal's relaxation began in space group F-43m with 4 atoms in the primitive cell, and didn't keep that symmetry."]}, "run_times": {"this_property": ["r²SCAN single point with independent-particle optics (4 atoms, 3,888 k-points, 972-point k-mesh for the optics, 64 bands, k·p interpolation between the k-points, spin-polarised): 1.8 min on 4 vCPUs (AMD EPYC)."]}}